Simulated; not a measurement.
{"formula": "Tl2Ag2HfTe4", "space_group": "C2/m", "property": "band gap", "method": {"name": "HSE06, without phonons or spin–orbit coupling, but for the values that name the coupling", "program": "dft", "known_error": "In our tests on nine compounds of Cu with an early transition metal, HSE06 was usually too wide, by 0.3 eV on average, and in two such oxides of Ag it was within 0.25."}, "notes": ["The change that spin–orbit coupling makes to the gap is from HSE06 made self-consistent with it.", "Coordinates of k are in the reciprocal axes of the conventional cell.", "The remaining notes are on the crystal's structure and ground state.", "The ground state's two gaps alone don't show whether spin–orbit coupling has inverted the bands."], "caution": "Some of these results are doubtful; see the notes after them.", "structure": {"cell": {"a": 16.043, "b": 4.25, "c": 8.263, "beta": 111.85}, "sites": [["Tl", "4i", 0.1368, 0, 0.5876], ["Ag", "4i", 0.3129, 0, 0.0213], ["Hf", "2a", 0, 0, 0], ["Te", "4i", 0.1932, 0, 0.2125], ["Te", "4i", 0.4927, 0, 0.2384]], "relaxed_in": "r²SCAN+rVV10", "starting_structure": "a calculated one from the Alexandria database"}, "values": {"band_gap_eV": 0.61, "gap_type": "direct", "valence_top_at": "Γ", "conduction_bottom_at": "Γ", "least_direct_gap_eV": 0.61, "band_gap_with_spin_orbit_eV": 0.49, "gap_type_with_spin_orbit": "indirect, but nearly direct", "least_direct_gap_with_spin_orbit_eV": 0.51}, "ground_state": {"method": "r²SCAN+rVV10", "program": "dft", "energy_above_hull_meV_per_atom": 21, "band_gap_eV": 0.3, "band_gap_with_spin_orbit_eV": 0.22, "magnetic_order": "none"}, "notes_on_the_results": {"notes": ["The valence bands are as high at the zone-boundary point k = (1, 0, 0), to within 0.01 eV.", "In so narrow a gap the coupling may have inverted the bands, which this calculation doesn't check."]}, "run_times": {"this_property": ["HSE06 single point with band energies, 6 runs (9 atoms): from 19 s (20 k-points, bands at 7 k-points) to 45 s (80 k-points, bands at 5 k-points) on 16 vCPUs, summing to 3.0 min.", "HSE06 single point, 3 runs (9 atoms): from 10 s (20 k-points) to 22 s (36 k-points) on 16 vCPUs, summing to 50 s.", "HSE06+SOC single point (9 atoms, 36 k-points): 5.8 min on 16 vCPUs (Intel Xeon).", "HSE06+SOC single point with band energies (9 atoms, 36 k-points, bands at 5 k-points): 3.2 min on 32 vCPUs (Intel Xeon).", "Together these used 4.3 vCPU-hours."]}}